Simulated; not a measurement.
{"material": "amorphous SiO₂/largely crystalline HfO₂ with an oxide layer of 50% Ga and 50% Ti", "family": "dipole layers between amorphous silica and largely crystalline hafnia", "design": {"dopant": "Ga", "codopant": "Ti", "share": 50}, "added_cations_1e14_per_cm2": {"Ga": 3.63, "Ti": 3.63}, "method": "Learned potentials made this structure. NEP89 quenched the two films, and PET-MAD relaxed them, and then, with every mass set to 25 u, melted the middle of the stack at 5000 K, held it at 3200 K for 4.5 ps, cooled it to 1400 K in 9 ps and then to 100 K, and relaxed it. r²SCAN at 500 eV (PAW, Γ point, dipole correction) then relaxed it for up to 12 steps, towards 0.12 eV/Å. Atoms tagged 0 stayed where the potentials put them, and those tagged 2 moved as one body. The undoped stacks' and crystalline oxides' values were calculated beforehand in the DFT code, with the same PAW files. A threshold shift is the vacuum step of a blank, which is the same stack with a layer of HfO₂, less this stack's.", "check_against_measurements": "This method missed its check: for six elements, differences between mean shifts were 0.32 V off, where 0.25 was allowed and predicting no change gives 0.44. That supports a large change's direction, and not its size. The other quantities are unchecked. No measured shift was compared for Ga. Measured with Ti alone, in other stacks: about +0.25 V for 1 nm of its oxide (Maeng et al., Applied Physics Letters 96, 082905, 2010).", "limits": "There is no silicon channel, gate metal or fixed charge, and the layer was put at the interface by hand. The potentials have no explicit long-range electrostatics. PET-MAD's energies favour large dipoles more than r²SCAN's do, so it probably exaggerates differences between layers. The slab's free faces can set its gap. The melt's height is fixed by an assumed volume for each oxide, which the added thickness mostly repeats.", "note": "This is one small glass. Its step scatters from glass to glass by 0.6 to 1.2 V, depending on the layer, so only the mean of many is a prediction. A state's shares are as the DFT code divides it among the atoms, and another division would give other shares.", "zero_of_the_shifts": "The blank only adds HfO₂ to HfO₂, which should shift nothing, yet its vacuum step lies 0.26 ± 0.05 V from that of the stack with no layer, for an unknown cause. So the zero of these shifts is unsure by about that much, and those from the blank were mostly more negative than the measured ones.", "threshold_shift_of_all_cells_V": {"mean": 0.102, "standard_error": 0.063, "cells": 127, "mean_from_the_stack_with_no_layer": 0.364}, "r2SCAN": {"vacuum_step_hafnia_less_silica_eV": -1.243, "slab_gap_eV": 3.248, "highest_filled_state_shares": {"Si": 0.02, "O": 0.95, "Hf": 0.0, "Ti": 0.0, "Ga": 0.03}, "lowest_empty_state_shares": {"Si": 0.0, "O": 0.19, "Hf": 0.03, "Ti": 0.74, "Ga": 0.03}, "threshold_shift_V": -0.674, "largest_force_left_eV_per_angstrom": 0.116, "dopants": {"Ga": {"effective_coordination_number": 3.98, "oxygen_bond_angstrom": 1.853, "share_of_its_oxygens_on_Si": 0.5, "share_of_its_oxygens_on_Hf": 0.56}, "Ti": {"effective_coordination_number": 4.42, "oxygen_bond_angstrom": 1.873, "share_of_its_oxygens_on_Si": 0.18, "share_of_its_oxygens_on_Hf": 0.76}}, "Si_O_Si_bridges": 42, "oxygens_on_one_Si": 12, "O_O_bonds": 0}, "structure_from_the_learned_potentials": {"cell_angstrom": [10.5, 10.5, 29.0], "elements": "Si Si O O Si O Si O O O O O Si O O O Si O O O O Si O O Si O O O O O Si O O O O O O Si O O Si O O O Si O O O O O O Si O Si O O O Si O Si Si O Si Si Si Si Si O Si O Si O O O O Hf O Hf O O Hf O O Hf Hf Hf O Hf Hf O Hf O O O O O O O O Hf Hf O O O Hf Hf O Hf O O O O O Hf O O Hf Hf O O O Hf O O O O O Hf O O O Hf Hf O O O O Hf Hf Hf O O O O O O O O O O Ti Ga O Ti O O O Ga Ga Ti O Ti O O Ga O", "tags": "1110110010101001010011110011100110001110111001110010000001111010000001102221222211111211211112222121222122122211211222111121112111222122112121211111111111111111111111", "positions_angstrom": [[10.397, 7.698, 11.56], [8.566, 2.707, 10.928], [9.653, 7.514, 10.139], [8.092, 8.083, 7.898], [0.08, 2.242, 9.09], [9.253, 7.338, 12.684], [3.524, 4.917, 7.923], [3.116, 3.634, 6.979], [3.423, 0.659, 10.802], [4.098, 6.416, 5.432], [4.294, 3.219, 11.48], [0.769, 2.7, 6.002], [2.862, 7.32, 11.659], [2.774, 8.664, 6.402], [2.64, 6.227, 7.564], [7.756, 1.831, 9.821], [5.498, 5.743, 6.064], [10.103, 3.006, 10.464], [1.29, 6.825, 5.476], [4.812, 10.078, 5.996], [2.847, 8.426, 10.42], [4.266, 4.636, 10.679], [1.276, 6.881, 11.784], [5.189, 9.337, 10.732], [6.309, 0.128, 6.19], [5.06, 5.32, 7.57], [8.5, 6.59, 17.544], [3.74, 5.959, 11.423], [3.275, 4.461, 9.424], [6.863, 2.955, 7.633], [2.055, 2.389, 6.959], [5.203, 1.916, 9.439], [1.199, 1.299, 12.28], [10.346, 6.828, 7.817], [1.585, 2.335, 8.517], [8.13, 5.674, 8.911], [9.626, 0.013, 14.035], [5.943, 9.897, 12.096], [2.129, 1.124, 15.283], [6.619, 6.899, 6.008], [9.125, 1.557, 13.927], [10.398, 0.7, 9.618], [7.212, 6.708, 11.094], [3.594, 10.123, 8.431], [2.75, 7.057, 6.171], [7.902, 4.137, 11.202], [5.745, 4.875, 10.07], [7.398, 9.118, 12.037], [6.418, 1.572, 5.43], [9.166, 7.465, 5.576], [5.806, 1.029, 11.898], [3.431, 10.082, 6.824], [10.021, 4.987, 6.065], [7.791, 7.989, 6.29], [2.642, 0.963, 6.46], [6.151, 4.342, 5.456], [6.517, 0.387, 7.775], [3.172, 4.454, 14.782], [0.262, 9.251, 11.731], [3.74, 9.735, 10.035], [4.649, 1.73, 10.958], [9.66, 3.036, 7.986], [7.26, 5.334, 10.276], [9.029, 7.041, 8.737], [10.364, 6.546, 6.206], [6.956, 3.012, 6.0], [6.589, 1.735, 8.66], [8.534, 3.008, 5.603], [9.867, 3.431, 6.411], [8.807, 1.658, 12.228], [7.651, 7.534, 12.4], [7.341, 9.453, 5.737], [5.885, 7.498, 23.563], [8.277, 9.246, 21.556], [3.078, 0.497, 23.511], [7.462, 6.494, 15.76], [5.556, 2.247, 21.752], [9.694, 0.494, 22.041], [5.884, 0.498, 23.564], [3.028, 9.248, 21.554], [6.21, 9.497, 15.591], [9.436, 3.956, 19.81], [1.792, 4.191, 19.675], [7.88, 2.288, 19.443], [5.092, 3.979, 17.962], [7.029, 9.246, 23.141], [0.336, 9.68, 16.765], [5.264, 0.544, 18.2], [4.443, 7.497, 22.037], [8.838, 5.254, 15.027], [10.478, 0.538, 18.255], [8.057, 8.603, 15.439], [1.654, 0.232, 19.376], [5.556, 5.746, 21.751], [3.027, 2.248, 21.554], [0.636, 0.494, 23.567], [3.027, 5.75, 21.554], [1.686, 7.918, 18.934], [8.326, 3.998, 23.515], [10.397, 7.726, 17.975], [1.781, 5.744, 23.142], [5.885, 3.998, 23.565], [0.306, 9.246, 21.754], [6.631, 4.754, 16.512], [7.03, 5.746, 23.142], [1.78, 2.245, 23.142], [5.534, 7.655, 15.71], [7.03, 2.246, 23.142], [0.635, 3.995, 23.57], [3.076, 3.997, 23.51], [6.796, 7.521, 19.676], [3.949, 7.583, 19.982], [8.277, 2.248, 21.557], [7.94, 5.986, 19.472], [6.497, 2.33, 17.647], [3.077, 7.498, 23.513], [9.693, 7.495, 22.042], [4.444, 3.998, 22.037], [3.847, 2.104, 17.864], [9.231, 9.297, 18.468], [4.314, 3.658, 19.837], [2.704, 6.099, 19.335], [0.305, 5.745, 21.755], [6.915, 4.23, 19.205], [0.786, 5.754, 17.864], [9.602, 7.17, 19.868], [0.304, 2.245, 21.757], [2.683, 2.2, 19.522], [8.913, 1.867, 17.718], [4.099, 0.55, 19.961], [0.637, 7.495, 23.566], [1.782, 9.244, 23.141], [9.693, 3.995, 22.042], [5.556, 9.59, 13.645], [8.326, 7.497, 23.516], [8.326, 0.496, 23.514], [6.71, 0.644, 19.724], [7.603, 9.31, 19.517], [4.444, 0.498, 22.039], [8.003, 3.2, 16.347], [5.555, 9.248, 21.751], [9.374, 0.775, 19.962], [8.277, 5.749, 21.557], [1.689, 5.013, 15.326], [4.183, 5.572, 14.319], [7.821, 1.933, 14.814], [4.0, 3.583, 15.937], [1.031, 2.351, 18.199], [3.536, 7.969, 12.964], [6.756, 6.919, 13.623], [10.454, 0.477, 11.478], [4.823, 7.202, 14.0], [3.905, 9.529, 17.998], [3.012, 9.252, 19.472], [10.255, 2.626, 14.303], [3.948, 5.599, 17.96], [10.468, 7.353, 15.848], [1.503, 2.137, 13.923], [9.822, 9.172, 15.323], [0.302, 4.01, 18.575], [6.637, 9.636, 17.636], [0.057, 5.473, 15.887], [9.794, 4.041, 16.928], [5.07, 0.607, 16.059], [3.628, 1.75, 15.95], [2.734, 3.416, 13.642]]}, "structure_after_r2SCAN": {"cell_angstrom": [10.5, 10.5, 29.0], "elements": "Si Si O O Si O Si O O O O O Si O O O Si O O O O Si O O Si O O O O O Si O O O O O O Si O O Si O O O Si O O O O O O Si O Si O O O Si O Si Si O Si Si Si Si Si O Si O Si O O O O Hf O Hf O O Hf O O Hf Hf Hf O Hf Hf O Hf O O O O O O O O Hf Hf O O O Hf Hf O Hf O O O O O Hf O O Hf Hf O O O Hf O O O O O Hf O O O Hf Hf O O O O Hf Hf Hf O O O O O O O O O O Ti Ga O Ti O O O Ga Ga Ti O Ti O O Ga O", "tags": "1110110010101001010011110011100110001110111001110010000001111010000001102221222211111211211112222121222122122211211222111121112111222122112121211111111111111111111111", "positions_angstrom": [[10.304, 7.814, 11.558], [8.539, 2.894, 10.836], [9.6, 7.633, 10.115], [8.092, 8.083, 7.898], [0.089, 2.335, 9.139], [9.125, 7.474, 12.651], [3.524, 4.917, 7.923], [3.116, 3.634, 6.979], [3.348, 0.745, 10.76], [4.098, 6.416, 5.432], [4.222, 3.305, 11.461], [0.769, 2.7, 6.002], [2.712, 7.433, 11.593], [2.774, 8.664, 6.402], [2.64, 6.227, 7.564], [7.739, 1.92, 9.807], [5.498, 5.743, 6.064], [10.068, 3.26, 10.397], [1.29, 6.825, 5.476], [4.812, 10.078, 5.996], [2.725, 8.493, 10.319], [4.178, 4.748, 10.695], [1.149, 6.937, 11.73], [5.096, 9.404, 10.717], [6.309, 0.128, 6.19], [5.06, 5.32, 7.57], [8.2, 7.127, 17.463], [3.632, 6.088, 11.398], [3.222, 4.506, 9.425], [6.863, 2.955, 7.633], [2.055, 2.389, 6.959], [5.177, 1.966, 9.398], [1.103, 1.536, 12.277], [10.346, 6.828, 7.817], [1.585, 2.335, 8.517], [8.13, 5.674, 8.911], [9.506, 0.432, 13.904], [5.844, 10.031, 12.037], [1.882, 1.643, 15.181], [6.619, 6.899, 6.008], [8.964, 1.985, 13.838], [10.318, 0.855, 9.787], [7.135, 6.861, 11.032], [3.594, 10.123, 8.431], [2.75, 7.057, 6.171], [7.813, 4.274, 11.184], [5.655, 5.018, 10.089], [7.319, 9.305, 11.996], [6.418, 1.572, 5.43], [9.166, 7.465, 5.576], [5.732, 1.15, 11.85], [3.431, 10.082, 6.824], [10.021, 4.987, 6.065], [7.791, 7.989, 6.29], [2.642, 0.963, 6.46], [6.151, 4.342, 5.456], [6.517, 0.387, 7.775], [2.922, 4.992, 14.663], [0.218, 9.347, 11.818], [3.65, 9.796, 10.027], [4.571, 1.827, 10.9], [9.66, 3.036, 7.986], [7.18, 5.457, 10.254], [9.029, 7.041, 8.737], [10.364, 6.546, 6.206], [6.956, 3.012, 6.0], [6.589, 1.735, 8.66], [8.534, 3.008, 5.603], [9.867, 3.431, 6.411], [8.719, 1.916, 12.163], [7.54, 7.71, 12.336], [7.341, 9.453, 5.737], [5.486, 8.136, 23.456], [7.878, 9.885, 21.448], [2.678, 1.135, 23.403], [7.196, 6.975, 15.672], [5.156, 2.886, 21.645], [9.295, 1.132, 21.934], [5.485, 1.136, 23.456], [2.628, 9.887, 21.446], [5.937, 9.97, 15.576], [9.055, 4.586, 19.699], [1.447, 4.81, 19.603], [7.525, 2.892, 19.316], [4.767, 4.567, 17.829], [6.629, 9.885, 23.033], [0.019, 10.198, 16.7], [4.942, 1.135, 18.102], [4.044, 8.136, 21.929], [8.538, 5.637, 14.987], [10.135, 1.126, 18.156], [7.782, 9.169, 15.355], [1.3, 0.823, 19.269], [5.156, 6.385, 21.644], [2.628, 2.887, 21.447], [0.236, 1.132, 23.459], [2.628, 6.389, 21.447], [1.335, 8.504, 18.826], [7.926, 4.637, 23.408], [10.048, 8.309, 17.888], [1.381, 6.383, 23.034], [5.485, 4.637, 23.458], [-0.094, 9.884, 21.646], [6.341, 5.285, 16.411], [6.63, 6.385, 23.034], [1.381, 2.884, 23.034], [5.331, 8.099, 15.678], [6.63, 2.885, 23.034], [0.236, 4.634, 23.462], [2.676, 4.636, 23.402], [6.43, 8.113, 19.563], [3.585, 8.203, 19.866], [7.877, 2.887, 21.45], [7.573, 6.578, 19.376], [6.18, 2.908, 17.547], [2.677, 8.136, 23.405], [9.293, 8.133, 21.934], [4.044, 4.637, 21.93], [3.523, 2.67, 17.751], [8.897, 9.903, 18.383], [3.942, 4.278, 19.706], [2.383, 6.696, 19.206], [-0.095, 6.384, 21.647], [6.54, 4.832, 19.115], [0.475, 6.332, 17.758], [9.218, 7.805, 19.771], [-0.095, 2.884, 21.649], [2.353, 2.808, 19.41], [8.586, 2.444, 17.588], [3.751, 1.167, 19.849], [0.237, 8.134, 23.459], [1.382, 9.882, 23.033], [9.293, 4.633, 21.935], [5.342, 9.722, 13.556], [7.926, 8.136, 23.409], [7.927, 1.134, 23.407], [6.37, 1.234, 19.619], [7.265, 9.889, 19.427], [4.045, 1.137, 21.931], [7.765, 3.762, 16.184], [5.156, 9.886, 21.643], [9.024, 1.406, 19.848], [7.877, 6.388, 21.449], [1.441, 5.553, 15.218], [3.992, 6.075, 14.271], [7.666, 2.362, 14.728], [3.721, 4.109, 15.823], [0.693, 2.951, 18.146], [3.284, 8.246, 12.84], [6.587, 7.221, 13.563], [10.343, 0.587, 11.635], [4.644, 7.711, 13.923], [3.552, 10.143, 17.878], [2.645, 9.862, 19.354], [10.073, 3.085, 14.149], [3.607, 6.181, 17.821], [10.117, 7.852, 15.728], [1.324, 2.622, 13.771], [9.578, 9.64, 15.229], [-0.028, 4.615, 18.516], [6.292, 10.172, 17.57], [-0.197, 5.979, 15.798], [9.561, 4.553, 16.826], [4.815, 1.134, 15.922], [3.37, 2.28, 15.841], [2.487, 3.974, 13.494]]}, "run_times": ["melt and quench of 2 cells with the learned potential PET-MAD, 64 runs (166 atoms): 3,446 to 5,649 s each on 4 vCPUs (AMD EPYC).", "r²SCAN relaxation, 128 runs (166 atoms): 92 to 744 s each on 16 vCPUs (AMD EPYC, Intel Xeon).", "HSE06 single point, 4 runs (166 atoms): 446 to 1,304 s each on 16 vCPUs (AMD EPYC, Intel Xeon)."]}